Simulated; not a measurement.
{"fragment": "cyclo[CH(SiH)CHCHCHCH]", "formula": "SiC5H6", "face": "hexagonal MoSi₂(10-11)", "about": "Part of a network of reactions for the thermal atomic layer deposition of MoSi2 on itself. The slab was cut from the crystal at rev-vdW-DF2's lattice (a = 4.612, c = 6.600 Å), and is 6.8 Å thick, with its lowest 45% of atoms held and Si outermost. In rev-vdW-DF2 it had the lowest surface energy, by only 0.7%, of 24 endings of 6 low-index faces that aren't polar, each in its smallest cell, at chemical potentials midway between those of the film's equilibria with its two neighbouring solids. In rev-vdW-DF2's tests of this slab with Cl, CO and an adatom, a finer k-mesh than the energies' moved an energy of adsorption by up to 0.02 eV (1.5%), a wider cell (where the site was the same) by 0.02 eV (1.3%), and more held layers by 0.03 eV (2.0%), where the percentages are of those energies' mean size. The solid MoSi2 of a cycle's reactions is the usual form, against which this one's static energy is +0.028 eV an atom in rev-vdW-DF2. The film is taken to be this form of the crystal, though it may grow in another, or be amorphous.", "method": "Plane-wave PAW DFT. rev-vdW-DF2 made the structures and vibrations, from starts that learned potentials proposed, and r²SCAN+rVV10, optB88-vdW and RPBE are single points on those structures. optB88-vdW is close kin to rev-vdW-DF2, so their agreement shows little, and RPBE has no dispersion, so it binds large fragments too weakly. A star marks what is adsorbed. Each fragment is alone in its cell on a clean face, where a film that grows is crowded and rough. Energies are electronic, with no zero-point energy unless they say so. The slab is Mo18Si42, with its lowest 27 atoms held, in a cell of 1.07 nm² by 22.5 Å, with a dipole correction. Its k-mesh is 2×2 shifted for structures and 3×3 for energies, which are extrapolated from a Gaussian smearing of 0.2 eV. Each energy had a search for lower electronic states. rev-vdW-DF2's also tested for a magnet, and the other methods have spin only where it found one. Free molecules and solids were relaxed in rev-vdW-DF2 too, in cells and meshes of their own, and each method has one cutoff for them and the slab. Atoms count as bonded within 1.22 times the sum of their covalent radii plus 0.1 Å, and hollows of different stacking aren't told apart. Wavenumbers are with the slab held still, so by the reduced mass the stretch of a bond to one of its atoms is too low, by up to about half where that atom is much the lighter.", "search": "The learned potential PET-MAD relaxed 112 starts, which were made by docking it at random sites. It then tried 96 changes to the lowest. Another learned potential relaxed 144 more starts. DFT relaxed 5 of the proposed structures.", "known_errors": ["Against 9 binding energies of H, O and small molecules on Ru, Rh and Ir, derived from measurements, the mean absolute error was 0.33 eV (29% of the mean size) in rev-vdW-DF2, 0.49 (43%) in r²SCAN+rVV10, 0.33 (29%) in optB88-vdW and 0.29 (25%) in RPBE. In rev-vdW-DF2, all of them were too strong. RPBE's error is mostly that of NH₃ and two alkanes, which it binds too weakly or not at all. In rev-vdW-DF2, 7 differences between them of over 0.2 eV (0.61 on average) were 25% off, and 100% had the right sign. So rev-vdW-DF2 missed our pass mark (0.2 eV and 25%, with differences under 50% off and 85% right in sign). Trends between faces are barely tested. No measured case had a halogen, a precursor or a large ligand, or was on Mo or a compound.", "A random 75 early fragments were searched again, about three times as hard and from another seed. In rev-vdW-DF2 that found a state over 0.1 eV lower (3% of a mean formation energy) in 6 of them, by at most 0.8 eV. The larger ones among them had had about 50 to 65 starts on PET-MAD, where later ones have 112."], "first_starts_that_became_something_else_on_PET-MAD": {"[CH]1[CH][CH]2[SiH][CH]2[CH]1*": 11, "cyclo[CH(Si)CHCHCHCH]* + H*": 3, "(Cp)* + SiH*": 3, "[CH]1[CH][CH]2[CH]3[CH]1[SiH]23*": 1, "others": 2}, "formation_energy_eV": {"reaction": "SiH4(g) + 5 CH4(g) → cyclo[CH(SiH)CHCHCHCH]* + 9 H2(g)", "rev-vdW-DF2": 4.19, "r²SCAN+rVV10": 4.75, "optB88-vdW": 4.33, "RPBE": 6.01, "range": "1.82 eV, 38% of their mean size (0.56 eV without RPBE)", "signs": "agree"}, "in_rev-vdW-DF2": {"bonded": "Si to 2 Mo and 3 Si; C to 1 Si (×2)", "bonds_to_the_slab_Å": {"Si1–Mo(s)": [2.65, 2.65], "Si1–Si(s)": [2.71, 2.78, 2.87], "C5–Si(s)": [1.93], "C7–Si(s)": [1.97]}, "own_bonds_Å": {"Si1–H2": 1.52, "Si1–C3": 1.95, "C3–C5": 1.55, "C5–C7": 1.56, "C7–C9": 1.5, "C3–C11": 1.5, "C9–C11": 1.35}, "bader_charge_e": -1.17, "bader_charges_e": {"Si1": 1.14, "C3": -0.57, "C5": -0.58, "C7": -0.56, "C9": -0.06, "C11": -0.04}, "work_function_eV": {"clean": 5.07, "with_it": 4.46}, "d_band_centre_of_the_bonded_atoms_when_clean_eV": -0.19, "largest_move_of_a_slab_atom_Å": 0.61, "poses_and_their_eV_above_it_on_the_structures_mesh": [["Si to 2 Mo and 3 Si; C to 1 Si (×2)", 0.0], ["Si to 2 Mo and 3 Si; C to 1 Si (×2)", 0.09], ["Si to 1 Mo and 1 Si; C to 1 Si (×2)", 0.12], ["Si to 1 Mo and 1 Si; C to 1 Si (×2)", 0.16], ["Si to 1 Mo and 2 Si; C to 1 Si (×2)", 0.19]], "structure_Å": "Si1 0.00 0.00 0.70; H2 -0.85 -0.92 1.56; C3 1.13 0.84 2.05; H4 1.66 0.02 2.57; C5 2.09 1.83 1.35; H6 3.11 1.77 1.77; C7 1.49 3.24 1.60; H8 2.23 4.03 1.78; C9 0.53 3.01 2.74; H10 0.02 3.83 3.26; C11 0.32 1.70 2.96; H12 -0.38 1.30 3.70; Mo(s) 1.09 -0.98 -1.52; Mo(s) -0.39 1.75 -1.25; Si(s) 2.13 1.32 -0.52; Si(s) -1.05 -2.30 -0.66; Si(s) -2.57 0.46 -0.02; Si(s) 0.21 3.66 0.16"}, "run_times": ["a search for a fragment's poses with the learned potential PET-MAD (72 atoms): 708 s on 16 vCPUs (AMD EPYC).", "relaxations with a learned potential, and not DFT (72 atoms): 24 s on one shared H100.", "rev-vdW-DF2 relaxation of a slab, 6 runs (60 to 72 atoms): 35 to 257 s each on 16 vCPUs (AMD EPYC, Intel Xeon).", "rev-vdW-DF2 single point on a slab, with a search for lower electronic states, 3 runs (60 to 72 atoms): 17 to 472 s each on 16 vCPUs (AMD EPYC, Intel Xeon).", "r²SCAN+rVV10 single point on a slab, with a search for lower electronic states, 2 runs (60 to 72 atoms): 61 to 79 s each on 16 vCPUs (AMD EPYC).", "optB88-vdW single point on a slab, with a search for lower electronic states, 2 runs (60 to 72 atoms): 27 to 101 s each on 16 vCPUs (AMD EPYC, Intel Xeon).", "RPBE single point on a slab, with a search for lower electronic states, 2 runs (60 to 72 atoms): 26 to 34 s each on 16 vCPUs (AMD EPYC, Intel Xeon).", "rev-vdW-DF2 force constants of an adsorbate by finite differences in the DFT code, 2 runs (72 atoms): 219 to 733 s each on 16 vCPUs (AMD EPYC, Intel Xeon)."]}